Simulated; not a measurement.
{"material": "amorphous Al₀.₈B₀.₂O₁.₅ on AlGaAs₂", "family": "amorphous insulators on silicon, germanium and other cubic channels", "design": {"channel": "AlGaAs2", "host": "Al", "guest": "B", "share": 0.2, "nitrogen": 0}, "what": "band alignment of amorphous Al₀.₈B₀.₂O₁.₅ and AlGaAs₂(001), as the mean of 10 stacks", "method": "A stack is periodic, with two abrupt interfaces on AlGaAs₂(001), and has no native oxide, interlayer or hydrogen. No fixed charge is added. Both of the channel's faces end in Al and Ga. The insulator has just enough extra anions to take the electrons of the faces' cut bonds. The channel is an unstrained, ordered cell of eight atoms, and not a random alloy. The insulator was melted and quenched between the faces by the learned potential PET-MAD, with every mass set to 25 u, under restraints that keep the channel whole, its back bonds free of anions, the anions apart and the film unpolarised. Then r²SCAN relaxed it for up to about eight steps at one k-point, with the channel's inner planes held, and lined up the two sides by the potentials at their atoms. The insulator's edges are medians over 6 cells of the glass alone, which PET-MAD quenched and r²SCAN relaxed. They are from PBE0 with 1/ε∞ of exact exchange, in one snapshot of PET-MAD's zero-point and 300 K vibrations. The channel's edges are HSE06's at r²SCAN's lattice, with the valence edge raised as spin–orbit coupling raises r²SCAN's. The code is our DFT code, but for the channel's lattice and spin–orbit shift and the glass's ε∞, which are VASP's. VASP is version 6.6.1, in our patched build r9 for the channel, and our patched build r10 for the permittivity. Stacks and cells of the glass are tested by their structures, with limits of our own, and those that fail are left out of the means. A stack fails if no chain of bonds leads through its insulator, if it holds a molecule of N₂, or if it partly crystallised. A cell of the glass fails for either of the last two reasons, and also counts as partly crystallised if neighbouring cations' bond-order vectors q₆ overlap by over 0.5 on average. One with a bond between two anions is also run in r²SCAN on 2×2×2 k-points, and fails unless it has a gap of at least 0.5 eV there. Any that fail several tests are counted under only one. The method's own check against measurements was made without these tests. PET-MAD gives forces in two ways, as the gradient of its energy and by a quicker direct prediction, which needn't agree with it. The glass alone was quenched with the gradient. The stacks, and the glasses in the method's own check against measurements, were quenched with the direct forces. On average, the middles of the stacks' films are 98% as dense as the glass. The optical permittivity is from r²SCAN in VASP.", "check_against_measurements": {"summary": "This method failed its check, against internal photoemission from one group on 12 channels and photoemission from seven groups on silicon. Between channels, a change in the insulator's conduction edge over the channel's valence edge was 0.68 eV off (root mean square), where 0.5 was allowed and predicting no change gives 0.70. A change of insulator was 0.69 eV off for electrons, against 0.64, and 0.87 for holes, against 0.92. Without silica, both were about twice as far off as predicting no change. Against internal photoemission, the conduction edges of insulators other than silica lay 0.5 eV too low on silicon, on average, and 0.5 eV too high on germanium. Barriers for holes were 0.7 eV too high on average, and Al₂O₃'s and HfO₂'s on silicon 0.9 to 2.3 eV too high. Nine of the alloy channels weren't compared, SiGe among them. The channel's gap, which the barrier for electrons subtracts, is unchecked, as are the density, the permittivity and the bonds.", "properties": {}}, "caveats": ["The potential feels no long-range field, and it sets where the ions near the interface end up, and so the interface's dipole. Melting eight pairs again in r²SCAN moved their mean barriers by up to 0.7 eV, and the standard errors leave that out.", "A stack has a gap if r²SCAN gives it over 0.3 eV at its one k-point. The others are averaged in, and the mean is unsound if they are the majority.", "By our own rule, a cell is partly crystallised if its cations' strongest Bragg peak is over half a perfect crystal's. Glassy ones have 0.15 to 0.4 of it, and some lie between.", "The hybrid's gaps of these glasses can miss those of real films by about 2 eV either way. Silica's is 9.9 eV against a measured 8.9 (Afanas'ev and Stesmans, 2000)."], "percent_of_stacks_with_a_gap": 100.0, "channel_gap_ev": 1.736, "values": {"electron_barrier_ev": 1.679, "hole_barrier_ev": 4.034, "insulator_gap_ev": 7.449, "density_g_cm3": 2.588, "optical_permittivity": 2.469}, "standard_errors_of_sampling": {"electron_barrier_ev": 0.135, "hole_barrier_ev": 0.165, "insulator_gap_ev": 0.108, "density_g_cm3": 0.052, "optical_permittivity": 0.03}, "standard_deviation_between_stacks_ev": 0.416, "with_the_glass_edges_from": {"r2scan": {"electron_barrier_ev": 0.743, "hole_barrier_ev": 2.0}, "hse06": {"electron_barrier_ev": 0.978, "hole_barrier_ev": 2.845}, "dielectric_dependent_pbe0_at_rest": {"electron_barrier_ev": 1.83, "hole_barrier_ev": 4.275}}, "tests_of_the_structures": {"stacks": {"calculated": 10, "passed": 10}, "cells_of_the_glass": {"calculated": 6, "passed": 6}}, "definitions": "The barrier for holes is the channel's valence edge less the insulator's, and that for electrons is the insulator's conduction edge less the channel's. By our own rule, the glass's valence edge passes over one filled level for every 20 anions, which in oxides usually puts it 0.2 to 0.7 eV under the highest, and with nitrogen can put it further. Its conduction edge passes over up to as many empty levels that are spread over fewer than ten atoms.", "run_times": ["r²SCAN and HSE06 on the channel's crystal in our DFT code (8 atoms): 41 s on 16 vCPUs (AMD EPYC).", "melt and quench of the insulator on the channel with PET-MAD, 10 runs (260 atoms): 678 to 2,804 s each on 16 vCPUs (AMD EPYC, Intel Xeon).", "r²SCAN relaxation of the stack in our DFT code, 10 runs (260 atoms): 197 to 382 s each on 16 vCPUs (AMD EPYC, Intel Xeon).", "melt, quench and vibrations of the glass with PET-MAD, on its energy's gradient, 6 runs (125 atoms): 3,114 to 3,451 s each on 4 vCPUs (Intel Xeon).", "r²SCAN relaxation of the glass in our DFT code, 6 runs (125 atoms): 137 to 640 s each on 16 vCPUs (AMD EPYC, Intel Xeon).", "levels of the glass in our DFT code, once with HSE06 and twice with dielectric-dependent PBE0, 6 runs (125 atoms): 153 to 411 s each on 16 vCPUs (AMD EPYC, Intel Xeon)."]}